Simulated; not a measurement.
{"series": "Core levels of the products of the adsorption of fluorinating gases on Ir(111), with a quarter layer of O in fcc hollows (2×2)", "what_changes": "the gas", "about": "These values are gathered from the members' own records, and the series may have further members that aren't given here. A pair of members is compared in the methods that have both. The methods disagree on it if two put it in opposite orders, each by more than any stated margin, and it's otherwise too close to tell if one is within that margin. Signs are counted likewise. A percentage is null where the mean size is within the margin. Agreement between methods doesn't show that they're right.", "quantities": [{"quantity": "F 1s binding energy from the Fermi level, in eV", "methods_and_checks": ["Plane-wave PAW DFT in VASP 6.6.1, as the difference of total energies with and without a core hole, corrected on a surface for the hole's periodic images. Each functional takes the same structure, which r²SCAN+rVV10 in our DFT code relaxed, mostly from a learned potential's proposal. Each element's binding energies are tied to one measured line, so the functionals' agreement on their size shows little, and it's their changes between members that test them. The runs have a frozen core, and on our test molecules r²SCAN's 2p shifts of Al, Si, P and S were on average 6 to 7% larger than all-electron PySCF's, by up to 0.6 eV, and some metals' were off by as large a share or more. A small shift whose initial- and final-state parts nearly cancel can be off by a larger one. A member with unlike atoms of an element gives the sort that its note names. Unless the quantity names an element, that atom can be of another element from one member to the next, as the one that binds comes first. Outside metals each face has its own zero, its vacuum level, so a change of binding energy between faces includes that of their potentials, and spectra wouldn't show it as it stands. Members can differ in their site and coverage, and their own records have the known errors."], "members": [{"member": "HF", "note": "1s of F, bonded to Ir of the surface; its sort is unchecked against measurements", "r²SCAN": 682.42, "RPBE": 682.53, "PBEsol": 682.65}, {"member": "F2", "note": "1s of F, bonded to Ir of the surface; its sort is unchecked against measurements", "r²SCAN": 681.77, "RPBE": 681.92, "PBEsol": 682.0}, {"member": "NF3", "note": "1s of F, bonded to Ir of the surface; the mean of 1 at 681.80 and 2 at 682.32 in r²SCAN; its sort is unchecked against measurements", "r²SCAN": 682.15, "RPBE": 682.24, "PBEsol": 682.35}, {"member": "SF4", "note": "1s of F, bonded to Ir of the surface; its sort is unchecked against measurements", "r²SCAN": 681.84, "RPBE": 681.95, "PBEsol": 682.05}, {"member": "ClF3", "note": "1s of F, bonded to Ir of the surface; its sort is unchecked against measurements", "r²SCAN": 681.82, "RPBE": 681.97, "PBEsol": 682.07}, {"member": "XeF2", "note": "1s of F, bonded to Ir of the surface; its sort is unchecked against measurements", "r²SCAN": 681.8, "RPBE": 681.96, "PBEsol": 682.04}], "agreement": {"margin": 0.1, "all methods": {"on_each_member's_sign": {"agree": 6, "disagree": 0}, "on_each_pair's_order": {"agree": 9, "disagree": 0, "too_close_to_tell": 6}}, "RPBE against r²SCAN": {"on_each_member's_sign": {"agree": 6, "disagree": 0}, "on_each_pair's_order": {"agree": 9, "disagree": 0, "too_close_to_tell": 6}, "mean_difference": 0.128, "mean_absolute_difference_as_percent_of_the_mean_size": 0.0, "mean_absolute_difference_in_changes_between_members_as_percent_of_their_mean_size": 11.8}, "PBEsol against r²SCAN": {"on_each_member's_sign": {"agree": 6, "disagree": 0}, "on_each_pair's_order": {"agree": 9, "disagree": 0, "too_close_to_tell": 6}, "mean_difference": 0.227, "mean_absolute_difference_as_percent_of_the_mean_size": 0.0, "mean_absolute_difference_in_changes_between_members_as_percent_of_their_mean_size": 7.9}}}, {"quantity": "shift of the named atom's line from the free molecule's, in eV", "methods_and_checks": ["Plane-wave PAW DFT in VASP 6.6.1, as the difference of total energies with and without a core hole, corrected on a surface for the hole's periodic images. Each functional takes the same structure, which r²SCAN+rVV10 in our DFT code relaxed, mostly from a learned potential's proposal. Each element's binding energies are tied to one measured line, so the functionals' agreement on their size shows little, and it's their changes between members that test them. The runs have a frozen core, and on our test molecules r²SCAN's 2p shifts of Al, Si, P and S were on average 6 to 7% larger than all-electron PySCF's, by up to 0.6 eV, and some metals' were off by as large a share or more. A small shift whose initial- and final-state parts nearly cancel can be off by a larger one. A member with unlike atoms of an element gives the sort that its note names. Unless the quantity names an element, that atom can be of another element from one member to the next, as the one that binds comes first. Outside metals each face has its own zero, its vacuum level, so a change of binding energy between faces includes that of their potentials, and spectra wouldn't show it as it stands. Members can differ in their site and coverage, and their own records have the known errors."], "members": [{"member": "HF", "note": "1s of F, bonded to Ir of the surface; counted from free HF's F bonded to H; its sort is unchecked against measurements", "r²SCAN": -6.18, "RPBE": -6.31, "PBEsol": -5.93}, {"member": "F2", "note": "1s of F, bonded to Ir of the surface; counted from free F2's F bonded to F; its sort is unchecked against measurements", "r²SCAN": -9.26, "RPBE": -9.28, "PBEsol": -9.11}, {"member": "NF3", "note": "1s of F, bonded to Ir of the surface; the mean of 1 at -7.28 and 2 at -6.76 in r²SCAN; counted from free NF3's F bonded to N; its sort is unchecked against measurements", "r²SCAN": -6.94, "RPBE": -6.89, "PBEsol": -6.68}, {"member": "SF4", "note": "2p3/2 of S in F2S, bonded to 2 F, and to O and Ir of the surface; counted from free SF4's S bonded to 4 F; its sort is unchecked against measurements", "r²SCAN": -4.17, "RPBE": -4.23, "PBEsol": -4.08}, {"member": "ClF3", "note": "2p3/2 of Cl, bonded to 3 Ir of the surface; counted from free ClF3's Cl bonded to 3 F; its sort is unchecked against measurements", "r²SCAN": -9.07, "RPBE": -8.89, "PBEsol": -8.63}, {"member": "XeF2", "note": "3d5/2 of Xe, bonded to Ir of the surface; counted from free XeF2's Xe bonded to 2 F; its sort is unchecked against measurements", "r²SCAN": -4.6, "RPBE": -4.58, "PBEsol": -4.45}], "agreement": {"margin": 0.1, "all methods": {"on_each_member's_sign": {"agree": 6, "disagree": 0}, "on_each_pair's_order": {"agree": 15, "disagree": 0}}, "RPBE against r²SCAN": {"on_each_member's_sign": {"agree": 6, "disagree": 0}, "on_each_pair's_order": {"agree": 15, "disagree": 0}, "mean_difference": 0.00667, "mean_absolute_difference_as_percent_of_the_mean_size": 1.1, "mean_absolute_difference_in_changes_between_members_as_percent_of_their_mean_size": 4.8}, "PBEsol against r²SCAN": {"on_each_member's_sign": {"agree": 6, "disagree": 0}, "on_each_pair's_order": {"agree": 15, "disagree": 0}, "mean_difference": 0.223, "mean_absolute_difference_as_percent_of_the_mean_size": 3.3, "mean_absolute_difference_in_changes_between_members_as_percent_of_their_mean_size": 5.5}}}, {"quantity": "shift from the substrate's own line, of a surface atom that the species has changed, in eV", "methods_and_checks": ["Plane-wave PAW DFT in VASP 6.6.1, as the difference of total energies with and without a core hole, corrected on a surface for the hole's periodic images. Each functional takes the same structure, which r²SCAN+rVV10 in our DFT code relaxed, mostly from a learned potential's proposal. Each element's binding energies are tied to one measured line, so the functionals' agreement on their size shows little, and it's their changes between members that test them. The runs have a frozen core, and on our test molecules r²SCAN's 2p shifts of Al, Si, P and S were on average 6 to 7% larger than all-electron PySCF's, by up to 0.6 eV, and some metals' were off by as large a share or more. A small shift whose initial- and final-state parts nearly cancel can be off by a larger one. A member with unlike atoms of an element gives the sort that its note names. Unless the quantity names an element, that atom can be of another element from one member to the next, as the one that binds comes first. Outside metals each face has its own zero, its vacuum level, so a change of binding energy between faces includes that of their potentials, and spectra wouldn't show it as it stands. Members can differ in their site and coverage, and their own records have the known errors."], "members": [{"member": "HF", "note": "4f7/2 of surface Ir bonded to 9 Ir, and to F of the species; its sort is unchecked against measurements", "r²SCAN": -0.1, "RPBE": -0.1, "PBEsol": -0.08}, {"member": "F2", "note": "4f7/2 of surface Ir bonded to 9 Ir, and to F of the species; its sort is unchecked against measurements", "r²SCAN": 0.01, "RPBE": 0.02, "PBEsol": 0.04}, {"member": "NF3", "note": "4f7/2 of surface Ir bonded to 9 Ir, and to F of the species; its sort is unchecked against measurements", "r²SCAN": 0.02, "RPBE": 0.03, "PBEsol": 0.05}, {"member": "SF4", "note": "4f7/2 of surface Ir bonded to 9 Ir, and to F of the species; its sort is unchecked against measurements", "r²SCAN": 0.01, "RPBE": 0.02, "PBEsol": 0.04}, {"member": "ClF3", "note": "4f7/2 of surface Ir bonded to 9 Ir, and to F of the species; its sort is unchecked against measurements", "r²SCAN": -0.01, "RPBE": 0.01, "PBEsol": 0.02}, {"member": "XeF2", "note": "4f7/2 of surface Ir bonded to 9 Ir, and to F of the species; its sort is unchecked against measurements", "r²SCAN": 0.01, "RPBE": 0.02, "PBEsol": 0.03}], "agreement": {"margin": 0.1, "all methods": {"on_each_member's_sign": {"agree": 0, "disagree": 0, "too_close_to_tell": 6}, "on_each_pair's_order": {"agree": 4, "disagree": 0, "too_close_to_tell": 11}}, "RPBE against r²SCAN": {"on_each_member's_sign": {"agree": 0, "disagree": 0, "too_close_to_tell": 6}, "on_each_pair's_order": {"agree": 4, "disagree": 0, "too_close_to_tell": 11}, "mean_difference": 0.01, "mean_absolute_difference_as_percent_of_the_mean_size": null, "mean_absolute_difference_in_changes_between_members_as_percent_of_their_mean_size": null}, "PBEsol against r²SCAN": {"on_each_member's_sign": {"agree": 0, "disagree": 0, "too_close_to_tell": 6}, "on_each_pair's_order": {"agree": 4, "disagree": 0, "too_close_to_tell": 11}, "mean_difference": 0.0267, "mean_absolute_difference_as_percent_of_the_mean_size": null, "mean_absolute_difference_in_changes_between_members_as_percent_of_their_mean_size": null}}}]}